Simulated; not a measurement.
{"formula": "S", "space_group": "R-3", "property": "sound speeds, the Debye temperature, and rough estimates of the thermal conductivity", "method": {"name": "Christoffel's equation for sound, starting from the crystal as relaxed in rev-vdW-DF2", "program": "VASP 6.6.1", "run_in": "rev-vdW-DF2", "by_quantity": ["Debye temperature, longitudinal speed of sound, transverse speed of sound: rev-vdW-DF2, from the elastic constants"], "in_general": "The elastic constants, from strained cells in the ground state's own method, give the speeds and the Debye temperature. Cahill's model gives the conductivity of a glass, and Slack's formula a rough one for the crystal, with no scattering calculated and the anharmonicity guessed from Poisson's ratio. In our test on 51 measured crystals, with r²SCAN's elastic constants, Slack's was typically off by a factor of 2.6, either way. The ground state's own program gives the stresses. Our own scripts fit the elastic constants to them, and apply the published formulas.", "caveats": ["Its strongest bonds join up in one direction at most, so the forces between its chains, molecules, ions or lone atoms set most of its speeds. Vibrations, which are left out, would soften those forces. Cahill's model counts every atom, and so can be too high for a crystal of stiff molecules."]}, "notes": ["Its strongest bonds join up in one direction at most, so the forces between its chains, molecules, ions or lone atoms set most of its speeds. Vibrations, which are left out, would soften those forces. Cahill's model counts every atom, and so can be too high for a crystal of stiff molecules."], "values": {"longitudinal_sound_speed_of_a_polycrystal_in_km/s": 3.34, "shear_sound_speed_of_a_polycrystal_in_km/s": 2.02, "Debye_mean_of_the_sound_speeds_in_km/s": 2.16, "highest_sound_speed_in_any_direction_in_km/s": 4.02, "lowest_sound_speed_in_any_direction_in_km/s": 1.63, "acoustic_impedance_of_a_polycrystal_in_MRayl": 7.8, "Debye_temperature_from_the_elastic_constants_in_K": 227, "least_lattice_thermal_conductivity_at_300_K_by_Cahill's_model_in_W/(m_K)": 0.49, "lattice_thermal_conductivity_at_300_K_by_Slack's_formula_in_W/(m_K)": 2.0}, "structure": {"cell": {"a": 10.636, "c": 4.192}, "sites": [["S", "18f", 0.0423, 0.1945, 0.1084]], "relaxed_in": "rev-vdW-DF2", "starting_structure": "a measured one from the Crystallography Open Database"}, "notes_on_the_results": {"notes": ["Sound, from the elastic constants by VASP's rev-vdW-DF2: in a polycrystal 3.34 km/s lengthwise and 2.02 in shear, from a bulk modulus of 13.3 GPa, a shear modulus of 9.5 GPa and a density of 2.33 g/cm³. Its acoustic impedance is 7.8 MRayl.", "The three waves' speeds in km/s are 3.91, 2.52 and 1.77 along a; 2.61, 1.91 and 1.91 along c. Over all directions they range from 1.63 to 4.02.", "Debye temperature: 227 K, from a mean speed of 2.16 km/s, which is over the single crystal's directions and weights the slowest waves most.", "Cahill's model gives 0.49 W/(m K) at 300 K for the conductivity that its lattice would have as a glass, which is roughly the least that it could have.", "Slack's formula gives 2 W/(m K) at 300 K, for 6 atoms in the primitive cell and a Grüneisen parameter of 1.33, which is only guessed from Poisson's ratio, 0.21. No scattering of phonons was calculated."]}, "run_times": {"this_calculation": ["The learned potential PET-OMat, finite-difference Hessian to precondition DFT's relaxation, 5 runs (6 atoms): 11 to 13 s each on 4 vCPUs (Intel Xeon), summing to 63 s.", "VASP, rev-vdW-DF2 relaxation in a fixed cell for the elastic constants, 5 runs (6 atoms, 160 k-points): from 24 s (1 step) to 2.5 min (3 steps) on 16 vCPUs, summing to 8.8 min.", "Together these used 2.4 vCPU-hours."]}}